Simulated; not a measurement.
{"formula": "ZrS2", "space_group": "P-3m1", "property": "relaxed structure and ground state", "method": {"name": "PBEsol", "program": "VASP 6.6.1", "in_general": "The crystal is relaxed with density functional theory in VASP, a plane-wave PAW code, using PBEsol, a GGA functional, with spin. DFT starts from a learned potential's guess (PET-MAD or PET-OMat) where that lies near the starting structure, and from the starting structure too where the guess goes far. A few collinear magnetic orders are tried wherever a moment survives, and the relaxation keeps the starting symmetry unless such an order lowers it. All this is at 0 K, for perfectly ordered crystals, without zero-point energy, spin–orbit coupling, a Hubbard U or long-range dispersion forces. VASP gives the energies, forces and stresses, and our own optimiser moves the atoms and the cell, with the stress corrected for the finite cutoff."}, "structure": {"cell": {"a": 3.629, "c": 5.887}, "sites": [["Zr", "1a", 0, 0, 0], ["S", "2d", "1/3", "2/3", 0.2468]], "relaxed_in": "PBEsol", "starting_structure": "a calculated one from the Materials Project", "before_relaxation": {"space_group": "P-3m1", "cell": {"a": 3.691, "c": 6.041}, "sites": [["Zr", "1a", 0, 0, 0], ["S", "2d", "1/3", "2/3", 0.2379]]}}, "values": {"volume_Å3_per_atom": 22.39, "density_g_per_cm3": 3.84, "formation_energy_eV_per_atom": -1.574, "band_gap_eV": 0.77, "least_direct_gap_eV": 1.54, "magnetic_order": "none"}, "notes_on_the_results": {"notes": ["Relaxed ZrS₂: space group P-3m1, 3 atoms in the primitive cell, 22.39 Å³ per atom, 3.84 g/cm³", "Neighbours: Zr has 6 S at 2.55 Å [ZrS₆ octahedron]. S has 3 Zr at 2.55 Å. The shortest Zr–Zr distance is 3.63 Å.", "The strongest bonds, judged by their lengths, form layers, and the shortest contact between those is S–S at 3.64 Å.", "Formation energy: −1.574 eV per atom, from hcp Zr (space group P6_3/mmc) and orthorhombic S₈ (space group Fddd).", "Magnetism: no moments survive from a start with parallel spins.", "Band gap (PBEsol): 0.77 eV, indirect, from a point near k = (0.08, 0.02, 0) to L. The least direct gap is 1.54 eV, at Γ. Here k is in the reciprocal axes of the conventional cell."]}, "run_times": {"this_calculation": ["VASP, PBEsol single point, 2 runs (3 atoms): 10 s (384 k-points) and 12 s (75 k-points, spin-polarised, light settings) on 16 vCPUs.", "The learned potential PET-OMat, finite-difference Hessian to precondition DFT's relaxation, 3 runs (3 atoms): 6 to 10 s each on 4 vCPUs (AMD EPYC), summing to 25 s.", "VASP, PBEsol relaxation, 3 runs (3 atoms): from 23 s (196 k-points, 3 steps) to 36 s (75 k-points, 6 steps) on 16 vCPUs (AMD EPYC), summing to 89 s.", "VASP, PBEsol single point with band energies (3 atoms, 320 k-points, bands at 317 k-points): 31 s on 16 vCPUs (AMD EPYC).", "Together these used 40 vCPU-minutes."]}}